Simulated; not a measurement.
{"formula": "Ba2BiF8", "space_group": "Imm2", "property": "orbital make-up of the electronic states", "method": {"name": "r²SCAN, with Löwdin's projections of the states", "program": "our DFT code", "known_error": "In our tests on 61 crystals, our DFT code and VASP agreed within 0.05 eV on a centre and 1 point on a share nine times in ten, but another choice of orbitals often changes a share by 10 to 60% of itself, and typically moves a centre by 0.1 eV, or by 0.3 for an early metal's d and 0.7 for a metal's p."}, "notes": ["Our DFT code projects the states on free atoms' orbitals, made orthogonal by Löwdin's method, and our own script averages over energy, so counts and shares are approximate.", "A shell's centre is the mean energy of the middle 80% of its filled states, over all its element's atoms, and its marks are the means around their 10% and 90% points. Its count includes its share of the bonds, so a formally empty shell has one too.", "What a shell has below the lowest energy that is counted, as in the 2s bands of N, O and F, is left out, so its count can be short.", "Energies are from the valence-band top, and states are counted down to −12 eV, or −17 for Ba 5p and Bi 6s. A shell may have gaps between its marks, so its centre is a mean and needn't be a level. Weight in a distant band can pull a mark far out, and the centre too.", "The shares of the highest filled and the lowest empty state are means over any states that are degenerate with them. Those within 0.3 eV can differ, since a flatter band nearby can outweigh that state.", "The rest of the states lies in shells that aren't named, such as most elements' outer s, or in no orbital, as between the atoms. Most metals' empty p shells aren't projected on, so their neighbours' counts and shares take in part of that weight.", "The empty d shell of Ba is projected on for the shares, and not for the counts.", "The d shell of Ba is wide enough to take in part of the neighbours' states, so its weight in the filled states can be too high.", "These states are calculated without spin–orbit coupling, which would split Ba 5p and Bi 6p.", "The remaining notes are on the crystal's structure and ground state.", "The ground state's two gaps alone don't show whether spin–orbit coupling has inverted the bands.", "r²SCAN can choose the wrong magnetic order, or give one to a crystal that really has none."], "caution": "The crystal's structure or ground state is in some doubt; see the notes after the results.", "values": {"filled_shells": {"Ba 5p": {"electrons_per_atom": 5.9, "centre_eV": -9.54, "lower_mark_eV": -9.8, "upper_mark_eV": -8.3}, "Bi 6s": {"electrons_per_atom": 1.5, "centre_eV": -7.9, "lower_mark_eV": -9.8, "upper_mark_eV": -0.1}, "Bi 6p": {"electrons_per_atom": 0.9, "centre_eV": -4.62, "lower_mark_eV": -5.0, "upper_mark_eV": -3.7}, "F 2p": {"electrons_per_atom": 5.7, "centre_eV": -2.59, "lower_mark_eV": -4.5, "upper_mark_eV": -1.2}}, "shares_within_0.3_eV_of_the_valence_band_top_percent": {"F 2p": 68, "Bi 6s": 28, "Ba 5d": 1, "Bi 6p": 1, "the rest": 3}, "shares_within_0.3_eV_of_the_conduction_band_bottom_percent": {"F 2p": 66, "Bi 6s": 29, "Ba 5d": 1, "Bi 6p": 1, "the rest": 3}, "shares_of_the_highest_filled_state_percent": {"F 2p": 69, "Bi 6s": 27, "Bi 6p": 1, "Ba 5d": 1, "the rest": 2}, "shares_of_the_lowest_empty_state_percent": {"F 2p": 65, "Bi 6s": 29, "Ba 5d": 1, "the rest": 4}}, "structure": {"cell": {"a": 5.611, "b": 13.117, "c": 4.569}, "sites": [["Ba", "4d", 0, 0.3181, 0], ["Bi", "2a", 0, 0, 0.1258], ["F", "4c", 0.2411, 0, 0.4866], ["F", "4d", 0, 0.2041, 0.4823], ["F", "8e", 0.246, 0.1196, 0.9986]], "relaxed_in": "r²SCAN", "starting_structure": "a calculated one from the Alexandria database"}, "ground_state": {"method": "r²SCAN", "program": "our DFT code", "energy_above_hull_meV_per_atom": 52, "magnetic_order": "antiferromagnetic"}, "notes_on_the_results": {"notes": ["The highest energy at which Ba 5p holds most of the states is −9.03 eV, with no empty range between that and the next filled states.", "The remaining notes are on the crystal's structure and ground state.", "Each spin is spread over several atoms or lies between them. The spin density's absolute value adds up to 1.05 μB per formula unit, and the moments within atomic spheres, without their signs, to 0.81. The state that counts as parallel spins has a net moment of 1.00 μB per formula unit.", "Where a spin is spread over several atoms, as here, the gap in r²SCAN was typically about half of HSE06's in our tests.", "By the formula's charges, its Bi has a partly filled s shell, so in the real crystal those ions may split into two valences, and have no moments. In our tests the lowest forms of BaBiO₃, SrBiO₃ and BiO₂ had two Bi sites and no moments."]}, "run_times": {"this_property": ["Our DFT code, r²SCAN single point with density of states, 2 runs (22 atoms, 100 k-points, 648-point k-mesh for the density of states, spin-polarised): 4.2 to 4.8 min each on 16 vCPUs (Intel Xeon).", "Of these, the runs added for the analysis of the shells (methods run: r²SCAN) used 78 vCPU-minutes.", "Of these, the runs added for the analysis of the band edges (methods run: r²SCAN) used 67 vCPU-minutes.", "A calculation may also rest on runs that weren't added for it."]}}